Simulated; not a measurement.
{"formula": "AuIn4S3", "space_group": "Pmmn", "property": "orbital make-up of the electronic states", "method": {"name": "r²SCAN+rVV10, with Löwdin's projections of the states", "program": "our DFT code", "known_error": "In our tests on 61 crystals, our DFT code and VASP agreed within 0.05 eV on a centre and 1 point on a share nine times in ten, but another choice of orbitals often changes a share by 10 to 60% of itself, and typically moves a centre by 0.1 eV, or by 0.3 for an early metal's d and 0.7 for a metal's p."}, "notes": ["Our DFT code projects the states on free atoms' orbitals, made orthogonal by Löwdin's method, and our own script averages over energy, so counts and shares are approximate.", "A shell's centre is the mean energy of the middle 80% of its filled states, over all its element's atoms, and its marks are the means around their 10% and 90% points. Its count includes its share of the bonds, so a formally empty shell has one too.", "Energies are from the Fermi level, and states are counted down to −12 eV, or −17 for In 5s, In 5p and S 3p. A shell may have gaps between its marks, so its centre is a mean and needn't be a level. Weight in a distant band can pull a mark far out, and the centre too.", "Densities of states are of both spins, and are converged to about 5%, except beside narrow peaks and in dips. Those at the Fermi level are averaged over about 0.1 eV, so beside a steep edge they take in its tail.", "The rest of the states lies in shells that aren't named, such as most elements' outer s, or in no orbital, as between the atoms. Most metals' empty p shells aren't projected on, so their neighbours' counts and shares take in part of that weight.", "These states are calculated without spin–orbit coupling, which would split Au 5d and In 5p."], "structure": {"origin_choice": 2, "cell": {"a": 5.536, "b": 7.83, "c": 8.949}, "sites": [["Au", "2a", 0.25, 0.25, 0.096], ["In", "2a", 0.25, 0.25, 0.7995], ["In", "2b", 0.25, 0.75, 0.9258], ["In", "4e", 0.25, 0.0537, 0.3513], ["S", "2b", 0.25, 0.75, 0.2447], ["S", "4e", 0.25, 0.5127, 0.6306]], "relaxed_in": "r²SCAN+rVV10", "starting_structure": "a calculated one from the Alexandria database"}, "values": {"filled_shells": {"Au 5d": {"electrons_per_atom": 9.6, "centre_eV": -4.95, "lower_mark_eV": -5.9, "upper_mark_eV": -4.1}, "In 5s": {"electrons_per_atom": 1.3, "centre_eV": -5.35, "lower_mark_eV": -9.4, "upper_mark_eV": -1.2}, "In 5p": {"electrons_per_atom": 1.6, "centre_eV": null, "lower_mark_eV": null, "upper_mark_eV": -1.1}, "S 3p": {"electrons_per_atom": 4.6, "centre_eV": -3.85, "lower_mark_eV": -6.7, "upper_mark_eV": -1.9}}, "states_at_the_fermi_level_per_eV_per_atom": 0.22, "mean_states_per_eV_per_atom_in_ranges_from_the_fermi_level": {"−1.5 to 0 eV": 0.2, "−0.3 to 0 eV": 0.2, "0 to 0.3 eV": 0.27, "0 to 1.5 eV": 0.3}, "shares_at_the_fermi_level_percent": {"In 5p": 44, "In 5s": 25, "S 3p": 19, "Au 5d": 3, "the rest": 9}, "states_at_the_fermi_level_per_eV_per_atom_of_its_element": {"Au 5d": 0.057, "In 5s": 0.11, "In 5p": 0.19, "S 3p": 0.11}}, "ground_state": {"method": "r²SCAN+rVV10", "program": "our DFT code", "energy_above_hull_meV_per_atom": 122, "magnetic_order": "none"}, "notes_on_the_results": {"notes": ["Part of In 5p lies far down, among the s bands, which pull its lower mark down to −13.6 eV, and can pull its centre too, which comes out at −5.15 eV, so neither is given as a value.", "Within 1.5 eV of the Fermi level the density of states, per eV and atom and averaged over about 0.1 eV, is highest (0.36) at +0.45 eV. It stays above half of that from −0.53 to +1.48 eV. Within 1.5 eV of the Fermi level it is lowest (0.086) at −0.75 eV.", "The remaining notes are on the crystal's structure and ground state.", "The crystal's relaxation began in space group Pmn2_1 with 16 atoms in the primitive cell, and ended within 0.03 Å of the higher symmetry of space group Pmmn."]}, "run_times": {"this_property": ["Our DFT code, r²SCAN+rVV10 single point with density of states (16 atoms, 140 k-points, 864-point k-mesh for the density of states): 64 s on 16 vCPUs (AMD EPYC)."]}}